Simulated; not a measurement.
{"material": "amorphous Ni₅₇Ta₄₃", "nominal_atomic_percent": {"Ni": 57.0, "Ta": 43.0}, "how_its_cells_were_made": "The learned potential PET-MAD-S 1.6 cooled 6 melts of about 100 atoms (starting temperature 2200 to 2400 K) at 17 to 19 K/ps, with its pressure corrected to DFT's, to 45% of their starting temperature, and then to 300 K in a few ps. VASP, in r²SCAN at one k-point, without spin, then relaxed each glass's atoms and volume at 0 K. So fast a quench leaves more disorder than a real glass has, and the composition may really crystallise or unmix.", "cell": "Number 5 of 6. One cell's values scatter about the glass's.", "atoms_in_the_cell": {"Ni": 56, "Ta": 42}, "structure": {"method": "A learned potential's quench, relaxed in r²SCAN by VASP.", "cubic_cell_side_angstrom": 11.062, "positions_angstrom": {"Ni": [[1.13, 7.87, 1.87], [2.91, 4.44, 2.93], [0.31, 7.91, 10.7], [10.95, 4.15, 6.12], [3.72, 1.99, 10.99], [5.5, 6.76, 6.64], [2.58, 9.41, 3.34], [10.79, 8.65, 8.15], [1.45, 5.98, 9.72], [4.53, 3.56, 8.99], [0.64, 10.4, 9.77], [2.98, 6.81, 0.27], [5.45, 5.9, 10.36], [2.02, 4.14, 8.08], [7.07, 1.92, 5.04], [6.42, 5.06, 8.28], [9.76, 6.13, 0.93], [9.7, 10.71, 3.58], [0.59, 4.3, 3.67], [0.32, 10.85, 5.63], [8.55, 9.83, 7.81], [4.42, 4.47, 6.69], [9.03, 0.46, 5.73], [5.38, 1.2, 8.97], [1.22, 2.02, 6.55], [1.9, 10.92, 7.64], [5.58, 9.95, 1.04], [3.05, 6.63, 6.28], [6.13, 1.04, 2.65], [7.25, 7.39, 5.07], [10.2, 1.26, 1.91], [4.4, 2.93, 2.09], [6.53, 9.09, 6.73], [1.11, 0.33, 3.03], [9.54, 6.76, 9.73], [8.72, 8.47, 3.52], [9.11, 4.03, 4.29], [8.42, 1.69, 3.25], [5.71, 3.49, 0.13], [9.27, 5.89, 5.95], [8.0, 2.19, 0.71], [8.06, 0.62, 9.65], [10.73, 2.99, 8.21], [5.23, 0.1, 5.58], [4.4, 8.43, 10.37], [2.33, 9.32, 0.43], [4.93, 10.23, 3.38], [6.39, 8.32, 2.84], [5.94, 1.04, 0.21], [2.31, 2.27, 3.9], [5.91, 7.67, 8.79], [9.45, 8.29, 1.4], [8.93, 4.75, 8.39], [0.66, 6.41, 5.4], [1.68, 0.6, 0.45], [6.1, 2.87, 7.13]], "Ta": [[3.57, 0.59, 2.05], [1.69, 2.0, 9.36], [7.99, 7.08, 7.79], [7.25, 10.26, 4.39], [10.41, 0.43, 7.84], [3.85, 6.15, 8.56], [0.08, 6.18, 7.75], [3.06, 4.32, 10.84], [6.97, 0.54, 7.25], [7.01, 4.73, 5.67], [7.79, 5.04, 11.06], [9.57, 8.5, 5.9], [4.88, 5.62, 4.37], [3.67, 1.86, 7.25], [2.31, 4.24, 5.49], [1.05, 5.51, 1.37], [3.58, 10.83, 9.96], [7.05, 7.77, 0.32], [10.89, 4.21, 10.27], [6.78, 3.49, 2.7], [8.81, 2.85, 6.66], [2.1, 8.42, 9.08], [7.6, 6.14, 2.78], [2.8, 0.08, 5.09], [4.13, 8.24, 1.92], [4.22, 9.58, 7.52], [7.33, 2.93, 9.3], [10.79, 1.98, 4.36], [10.16, 1.44, 10.6], [6.4, 9.93, 9.72], [9.27, 9.32, 10.07], [9.64, 3.77, 1.89], [4.6, 8.46, 5.0], [1.67, 8.66, 6.23], [1.3, 2.73, 1.52], [4.74, 2.55, 4.64], [10.21, 6.34, 3.52], [0.26, 8.98, 3.84], [8.01, 10.66, 1.38], [2.4, 6.76, 3.7], [5.09, 5.63, 1.62], [11.04, 10.07, 1.17]]}}, "density": {"method": "The volume that VASP's r²SCAN gave after the learned potential's quench.", "known_error": "Against 31 measured amorphous metals it was 3% high on average, and its root-mean-square error in a change was 9%.", "g_per_cm3": 13.4}, "resistivity": {"method": "Calculated by the Kubo–Greenwood formula, in r²SCAN without spin, by our plane-wave PAW DFT code, at 500 eV on a shifted 3×3×3 mesh. The formula's delta function is broadened to a half-width of 0.1 eV at 1/e of its height. The conductivity is averaged over the axes. The structure is VASP's relaxed one, with no thermal motion, so the temperature enters only by the Fermi function. Spin–orbit coupling, localisation beyond the cell, and a real sample's impurities, voids and surfaces are left out.", "known_error": "It narrowly missed our bar on 93 measured amorphous metals with under 40% of Mn, Fe and Co. It was about 10% low on average, and the root-mean-square error of the logarithm was 26% (32% among films), against 53% for one constant. By a split made afterwards, the 71 that are based on transition metals give 21% against 28%, with 83% of clearly different pairs in the right order, where our bar is 85%. All ten that measure over 300 µΩ cm came out at 0.4 to 0.7 of that. Only one of the 93 held nitrogen, and none was a boride or phosphide of an early transition metal.", "cautions": ["Some of these results are doubtful; see the notes after them."], "at_300_k_microohm_cm": 174.0, "at_other_broadenings_microohm_cm": {"0.05 eV": 186.0, "0.2 eV": 169.0, "0.4 eV": 160.0}, "notes_on_the_results": {"cautions": ["In this cell, the program found no broadening at which the conductivity is level at 300 K.", "Among the checked alloys that were calculated at 100 to 200 µΩ cm, one constant did as well as this method (22%), so a small difference from another such alloy may not be real."]}}, "density_of_states": {"method": "Our sums over the same levels, in r²SCAN without spin, by our plane-wave PAW DFT code, each broadened by exp(−x²/s²) with s = 0.15 eV, and counting both spins.", "known_error": "It wasn't checked against measurements. A measured Sommerfeld coefficient is larger than the bare one, by the electrons' coupling to vibrations and spins.", "at_the_fermi_level_per_ev_and_atom": 0.76}, "run_times": ["r²SCAN ground state and Kubo–Greenwood sums in our DFT code (98 atoms): 328 s on 16 vCPUs (AMD EPYC)."]}